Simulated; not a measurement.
{"formula": "Cs2AgCuBr4", "space_group": "Fddd", "property": "electric field gradients and quadrupole couplings", "method": {"name": "r²SCAN+rVV10", "program": "dft", "known_error": "In our tests on 74 crystals, 83 quadrupole couplings of various elements lay typically 10% from the measured ones, and within 25% four times in five, though small ones can be far off."}, "notes": ["The gradients are for atoms at rest. Vzz is the tensor's principal value of largest size. A coupling is the size of eQVzz/h, for the isotope's tabulated quadrupole moment Q (Stone, IAEA, INDC(NDS)-0833, 2021).", "The remaining notes are on the crystal's structure and ground state.", "r²SCAN binds monovalent Cu in halides too weakly against divalent Cu and the metal, by 0.3 to 0.5 eV for each Cu atom in our tests against measurement. So it makes the real CuCl, CuBr and CuI unstable, and halides with less Cu too stable.", "r²SCAN+rVV10 puts Cu's and Ag's filled d levels too high, so such a compound's gap is typically 1 to 2 eV too narrow, and can close."], "caution": "Some of these results are doubtful; see the notes after them.", "values": {"sites": {"Cs": {"Vzz_1e21_V_per_m2": -7.08, "asymmetry": 0.21, "isotope": "133Cs", "quadrupole_coupling_size_MHz": 0.587, "highest_NQR_line_MHz": 0.125}, "Ag": {"Vzz_1e21_V_per_m2": 1.74, "asymmetry": 0.92}, "Cu": {"Vzz_1e21_V_per_m2": 1.3, "asymmetry": 0.19, "Vzz_axis": "along a", "isotope": "63Cu", "quadrupole_coupling_size_MHz": 6.91, "highest_NQR_line_MHz": 3.47}, "Br": {"Vzz_1e21_V_per_m2": 13.4, "asymmetry": 0.98, "isotope": "79Br", "quadrupole_coupling_size_MHz": 100, "highest_NQR_line_MHz": 57.5}}}, "structure": {"origin_choice": 2, "cell": {"a": 5.839, "b": 14.502, "c": 25.63}, "sites": [["Cs", "16g", 0.125, 0.125, 0.3026], ["Ag", "8a", 0.125, 0.125, 0.125], ["Cu", "8b", 0.125, 0.125, 0.625], ["Br", "32h", 0.1028, 0.2685, 0.8178]], "relaxed_in": "r²SCAN+rVV10", "starting_structure": "a calculated one from the Alexandria database"}, "ground_state": {"method": "r²SCAN+rVV10", "program": "dft", "energy_above_hull_meV_per_atom": 35, "magnetic_order": "none"}, "notes_on_the_results": {"notes": ["By Löwdin's projections, Cu's d orbitals hold 9.91 electrons, and dxy + dx²−y² − (dxz + dyz)/2 − dz² is 0.00, with z along the axis of Vzz. These counts move charge from anions to cations, so they compare only between sites with like neighbours, and to about 0.03 electron. A positive imbalance makes Vzz more positive, but uneven p orbitals, which aren't counted, often outweigh it.", "Where the asymmetry is near 1, Vzz's sign and axis say little."]}, "run_times": {"this_property": ["r²SCAN+rVV10 single point with electric field gradients (16 atoms, 80 k-points): 19 s on 16 vCPUs (Intel Xeon).", "r²SCAN+rVV10 single point (16 atoms, 80 k-points): 20 s on 16 vCPUs (Intel Xeon).", "Together these used 10 vCPU-minutes."]}}